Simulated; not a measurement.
{"material": "amorphous Zr₄₆Hf₃₁Ta₂₃ oxide", "nominal_atomic_percent": {"Hf": 9.95, "O": 67.9, "Ta": 7.38, "Zr": 14.77}, "how_its_cells_were_made": "The learned potential PET-MAD-S 1.6 cooled 6 melts of about 102 atoms (starting temperature 4000 to 4500 K) at 89 to 98 K/ps, with its pressure corrected to DFT's, to 45% of their starting temperature, and then to 300 K in a few ps. VASP, in r²SCAN+rVV10 without spin, then relaxed each glass's atoms and volume at 0 K. Springs kept the hot anions from pairing. So fast a quench leaves more disorder than a real glass has, and the composition may really crystallise or unmix.", "cell": "Number 5 of 6. One cell's values scatter about the glass's.", "atoms_in_the_cell": {"Hf": 10, "O": 70, "Ta": 8, "Zr": 15}, "structure": {"method": "A learned potential's quench, last relaxed in r²SCAN+rVV10 by our DFT code.", "cubic_cell_side_angstrom": 10.996, "positions_angstrom": {"Hf": [[4.94, 1.9, 1.12], [4.08, 2.34, 4.13], [4.37, 10.63, 6.04], [8.81, 5.93, 3.29], [3.24, 5.15, 5.9], [9.66, 1.6, 10.66], [7.17, 0.74, 5.71], [7.06, 3.38, 9.9], [0.53, 3.7, 9.54], [3.75, 2.72, 8.96]], "O": [[2.68, 4.43, 9.74], [6.77, 7.91, 6.15], [7.89, 9.48, 2.72], [0.08, 9.37, 5.07], [0.54, 2.63, 0.28], [3.98, 6.16, 4.2], [6.67, 5.2, 10.82], [3.07, 9.27, 5.57], [6.0, 10.11, 4.79], [10.95, 10.1, 7.97], [10.78, 6.39, 2.77], [1.12, 8.03, 9.5], [4.09, 1.12, 10.35], [0.14, 0.22, 0.51], [10.51, 8.84, 1.08], [10.62, 1.56, 8.8], [0.47, 3.11, 3.13], [2.47, 3.41, 4.96], [6.8, 7.1, 9.0], [6.81, 8.12, 0.66], [10.62, 7.21, 6.84], [4.9, 3.39, 10.6], [8.82, 0.78, 6.93], [2.49, 6.19, 7.56], [7.58, 4.23, 8.08], [3.66, 9.3, 10.97], [2.66, 5.35, 1.54], [4.47, 8.82, 7.79], [1.14, 0.49, 6.13], [4.94, 3.94, 2.16], [5.16, 5.8, 6.88], [2.06, 10.5, 2.05], [6.98, 2.36, 0.76], [1.74, 7.67, 1.0], [0.62, 5.61, 10.29], [3.15, 2.03, 2.19], [0.04, 0.31, 3.38], [3.91, 6.72, 10.07], [8.5, 9.91, 5.41], [9.34, 1.57, 1.71], [2.0, 10.55, 9.52], [10.48, 2.42, 5.73], [1.71, 8.0, 3.76], [5.13, 4.12, 4.85], [5.84, 1.82, 3.13], [5.75, 2.54, 8.47], [6.16, 10.86, 7.41], [9.43, 7.2, 10.07], [4.3, 8.73, 2.49], [5.95, 9.97, 10.02], [8.45, 1.07, 4.11], [8.63, 10.74, 10.89], [3.38, 0.54, 7.67], [10.68, 4.09, 7.78], [9.29, 3.57, 10.18], [8.07, 1.68, 9.21], [7.6, 2.78, 5.98], [9.09, 7.59, 4.4], [6.86, 6.8, 3.68], [1.33, 5.57, 5.22], [5.57, 10.99, 1.45], [5.01, 6.42, 1.81], [5.25, 1.66, 5.74], [3.86, 3.69, 7.19], [1.82, 2.34, 8.61], [7.44, 4.36, 3.16], [8.76, 6.18, 1.27], [8.44, 9.09, 8.35], [9.87, 4.92, 4.68], [3.31, 0.55, 4.5]], "Ta": [[5.59, 5.35, 3.32], [1.21, 0.53, 8.02], [0.42, 3.79, 4.82], [2.22, 6.44, 9.35], [5.27, 9.28, 1.0], [7.68, 6.8, 10.72], [7.42, 8.76, 4.44], [5.73, 7.45, 7.55]], "Zr": [[9.15, 2.83, 7.52], [7.71, 2.37, 2.72], [4.21, 5.12, 0.42], [10.26, 8.28, 8.38], [10.17, 0.23, 5.33], [10.81, 6.84, 0.8], [1.49, 9.6, 0.34], [3.01, 7.1, 2.55], [1.86, 10.02, 4.18], [4.12, 10.37, 9.24], [7.54, 10.67, 8.93], [5.98, 3.67, 6.8], [0.09, 7.29, 4.9], [1.09, 1.53, 1.93], [9.41, 10.4, 1.73]]}}, "density": {"method": "The volume that VASP's r²SCAN+rVV10 gave after the learned potential's quench.", "known_error": "It was 4% from the measured density (root mean square) in 45 oxide glasses and dense films.", "g_per_cm3": 7.15}, "thermal_conductivity": {"method": "Calculated by the harmonic theory of Allen and Feldman, in r²SCAN+rVV10 without spin, by our plane-wave PAW DFT code. That relaxed the cell's atoms again at its volume, to 0.003 eV/Å, and found its force constants by perturbation theory, at 500 eV and Γ. They were interpolated to 4×4×4 wavevectors, with the long-ranged forces of the Born charges. A mode's diffusivity sums its couplings to the others by the heat flux, and we gave that sum's delta function a Gaussian's standard deviation of 1.1 meV, which is four spacings of the lower half of the modes. The modes have Bose–Einstein statistics, and the structure is frozen at every temperature. Anharmonicity, the long free paths of sound waves, any electrons' heat and a film's interfaces are left out.", "known_error": "It usually reads low, and it failed its check on films. For about 55 bulk oxide glasses at room temperature, it gave a median 0.8 of the measured value, and 0.65 to 1.1 for eight in ten. About a quarter of those were measured as diffusivities, which we multiplied by our own heat capacities. For 19 oxide and nitride films the median was 0.8 too, but that range was 0.5 to 1.6, and it predicted the changes between one laboratory's films no better than assuming none. In–Zn and In–Ga–Zn oxides read 0.45 to 0.75, and no oxide of Hf or Zr could be checked. Other temperatures are nearly unchecked, and the cold values can be much lower still, as Si₃N₄'s was at 100 K.", "at_300_k_w_per_m_k": 0.845, "along_x_y_and_z_at_300_k_w_per_m_k": [0.88, 0.809, 0.846], "by_temperature_w_per_m_k": {"100 K": 0.413, "150 K": 0.575, "200 K": 0.695, "250 K": 0.782, "300 K": 0.845, "400 K": 0.925, "500 K": 0.97, "600 K": 0.998}}, "dielectric_response": {"method": "Perturbation theory in r²SCAN+rVV10 by our DFT code, on a shifted 2×2×2 mesh, with the ions' part from the harmonic modes at Γ. One soft mode can dominate that part in a cell.", "known_error": "These weren't themselves checked against measurements. In 356 oxide cells both constants were a median 2% above those of a method in VASP, whose static constant erred by about 25% against measured oxides. That one was 1.6 to 1.8 times too high for five of nine films with much La or Zr, and only 0.4 to 0.6 of the four highest measured constants, those of Nb₂O₅, SrTa₂O₆, LaLuO₃ and a bismuth borate.", "electronic_dielectric_constant": 4.44, "static_dielectric_constant": 19.8, "mean_born_charges_e": {"Hf": 5.03, "O": -2.49, "Ta": 5.87, "Zr": 5.14}}, "run_times": ["r²SCAN+rVV10 relaxation, perturbation theory with a field and Allen–Feldman sums in our DFT code (103 atoms): 828 s on 16 vCPUs (AMD EPYC)."]}